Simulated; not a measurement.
{"formula": "Bi4GeS7", "space_group": "Cm", "property": "surface energy and band edges", "of": {"face": "(2 0 1)", "terminations": ["GeS, with S at 0.80 Å beneath it as cut", "S, with S at 0.24 Å and Bi at 0.62 Å beneath it as cut"]}, "method": {"name": "r²SCAN+rVV10 on a slab", "program": "dft"}, "notes": ["The cut breaks 5.1 Bi–S (2.86 to 2.98 Å) and 5.1 Ge–S (2.55 to 2.72 Å) bonds per nm², for the two new faces together.", "The slab's two sides differ, so its energy and stress are their means, and any pair of numbers is in the order of the terminations.", "The slab is bare and stoichiometric. A learned potential (PET-OMat) chose its cut.", "The values leave out spin–orbit coupling.", "The remaining notes are on the crystal's structure and ground state.", "The ground state's two gaps alone don't show whether spin–orbit coupling has inverted the bands.", "Without spin–orbit coupling, the gap in r²SCAN+rVV10 of a compound of Pb, Bi or Po can be far wider than the real one, as it is in PbTe and Bi₂Te₃.", "With spin–orbit coupling a gap in r²SCAN+rVV10 is usually too narrow, unless the bands are inverted, so it needn't be nearer the real one than the gap without."], "caution": "Some of these results are doubtful; see the notes after them.", "structure": {"cell": {"a": 12.954, "b": 3.948, "c": 11.982, "beta": 105.05}, "sites": [["Bi", "2a", 0, 0, 0], ["Bi", "2a", 0.1419, 0, 0.426], ["Bi", "2a", 0.3061, 0, 0.1527], ["Bi", "2a", 0.6611, 0, 0.7484], ["Ge", "2a", 0.8962, 0, 0.5712], ["S", "2a", 0.0243, 0, 0.7722], ["S", "2a", 0.2789, 0, 0.6389], ["S", "2a", 0.3456, 0, 0.9436], ["S", "2a", 0.5272, 0, 0.5316], ["S", "2a", 0.662, 0, 0.0276], ["S", "2a", 0.7525, 0, 0.3532], ["S", "2a", 0.9615, 0, 0.2131]], "relaxed_in": "r²SCAN+rVV10", "starting_structure": "a calculated one from the Alexandria database", "slab": {"atoms": 60, "thickness_A": 24.9, "surface_cell": {"a": 3.95, "b": 15.16, "gamma": 97.5}}}, "values": {"mean_surface_energy_J_per_m2": null, "ionisation_energy_eV": null, "electron_affinity_eV": null}, "ground_state": {"method": "r²SCAN+rVV10", "program": "dft", "energy_above_hull_meV_per_atom": 49, "magnetic_order": "none"}, "notes_on_the_results": {"notes": ["As cut, the slab has an electric field inside, from a polar cut or from charge that passes between its sides, and it wasn't relaxed. Another termination of this face needn't have one. Such a field tilts a slab's levels, and makes its energy depend on its thickness. So its figures are unreliable, and none is given as a value.", "The remaining notes are on the crystal's structure and ground state.", "The crystal's relaxation moved far from the starting structure.", "The crystal's strongest bonds, judged by their lengths, formed layers before its relaxation, and now form a three-dimensional network."], "on_the_method": {"known_error": "None applies, since it gives no value."}}, "run_times": {"this_property": ["The learned potential PET-OMat, first guess at the structure, which DFT may not use (12 atoms): 14 s on 4 vCPUs (AMD EPYC).", "The learned potential PET-OMat, screening and relaxations of candidate slabs, 6 runs (at most 128 atoms): from 57 s (1 face) to 3.8 min (14 faces) on 16 vCPUs, summing to 10 min.", "r²SCAN+rVV10 single point, 36 runs: from 9 s (24 atoms, 21 k-points) to 6.9 min (120 atoms, 28 k-points, cell with vacuum) on 16 vCPUs (AMD EPYC), summing to 49 min.", "r²SCAN+rVV10 single point, 5 runs (12 atoms): from 15 s (48 k-points) to 18 s (60 k-points) on 4 vCPUs (AMD EPYC), summing to 83 s.", "r²SCAN+rVV10 relaxation in a fixed cell, 6 runs (cell with vacuum): from 64 s (36 atoms, 5 k-points, 14 steps) to 12 min (120 atoms, 6 k-points, 16 steps) on 16 vCPUs (AMD EPYC), summing to 21 min.", "r²SCAN+rVV10 single point with band energies, 3 runs (cell with vacuum): from 1.7 min (60 atoms, 16 k-points, bands at 16 k-points) to 5.0 min (120 atoms, 8 k-points, bands at 11 k-points) on 16 vCPUs (AMD EPYC), summing to 11 min.", "r²SCAN+rVV10 single point with band energies, 2 runs (12 atoms, bands at 1 k-point): 11 s (36 k-points) and 17 s (81 k-points) on 4 vCPUs (AMD EPYC).", "HSE06 single point with band energies (12 atoms, 81 k-points, bands at 6 k-points): 59 s on 16 vCPUs (AMD EPYC).", "HSE06 single point (72 atoms, 4 k-points, cell with vacuum): 7.5 min on 16 vCPUs (AMD EPYC).", "Together these used 26 vCPU-hours.", "These runs were for 10 cuts of its faces together."]}}